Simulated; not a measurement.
{"formula": "CaMnP2O7", "space_group": "P2_1/c", "property": "magnetic ground state among collinear orders", "method": {"name": "r²SCAN+U (U = 1.7 eV on Mn)", "program": "dft", "known_error": "On oxides and halides with a U in our tests, it told rightly whether a magnet has a net moment or is an antiferromagnet in 158 of 184, missed measured ordered moments by 0.3 μB on average, and gave an order to 10 of 11 that really have none. Its competing phases and elements may have used any of our builds. Put on one zero, their energies agreed within 0.13 meV per atom in nine of ten, but about one magnetic run in fifty ended in another state."}, "notes": ["The moments are spins alone, and a site's is that within a sphere whose radius is about 0.4 of its atom's shortest bond.", "A label such as O7 counts that element's sites, in the structure's order.", "In our tests on oxides of divalent Mn or Ni, the gap in r²SCAN with a U was mostly too narrow, by up to 1.8 eV."], "caution": "Some of these results are doubtful; see the notes after them.", "values": {"magnetic_order": "antiferromagnetic", "kind_of_order_is_decided_in_this_method": true, "net_moment_μB_per_formula_unit": 0.0, "site_moments_μB": {"Mn": [4.29, -4.29], "O7": [0.03, -0.03]}, "list_of_orders": [{"order": "spins opposed in none of the Mn–Mn pairs at 3.40 Å, all at 5.36 Å and none at 5.65 Å", "energy_meV_per_magnetic_atom": -1.6}, {"order": "the ground state's order (spins opposed in none of the Mn–Mn pairs at 3.40 Å, none at 5.36 Å and all at 5.65 Å)", "energy_meV_per_magnetic_atom": -1.4}, {"order": "spins opposed in none of the Mn–Mn pairs at 3.40 Å, all at 5.36 Å and half at 5.65 Å", "energy_meV_per_magnetic_atom": -0.9}, {"order": "spins opposed in none of the Mn–Mn pairs at 3.40 Å, none at 5.36 Å and half at 5.65 Å", "energy_meV_per_magnetic_atom": -0.7}, {"order": "parallel spins", "energy_meV_per_magnetic_atom": 0}, {"order": "spins opposed in all of the Mn–Mn pairs at 3.40 Å, all at 5.36 Å and none at 5.65 Å", "energy_meV_per_magnetic_atom": 0.1}]}, "structure": {"cell": {"a": 7.376, "b": 8.848, "c": 9.165, "beta": 116.4}, "sites": [["Ca", "4e", 0.2397, 0.0552, 0.3835], ["Mn", "4e", 0.2615, 0.0608, 0.8776], ["P", "4e", 0.0326, 0.7503, 0.9693], ["P", "4e", 0.4616, 0.7378, 0.2718], ["O", "4e", 0.0125, 0.1078, 0.6349], ["O", "4e", 0.0487, 0.6083, 0.3818], ["O", "4e", 0.11, 0.2328, 0.9531], ["O", "4e", 0.25, 0.7108, 0.1148], ["O", "4e", 0.3853, 0.2443, 0.2967], ["O", "4e", 0.4567, 0.6178, 0.8596], ["O", "4e", 0.4839, 0.5974, 0.3758]], "relaxed_in": "r²SCAN+U (U = 1.7 eV on Mn)", "starting_structure": "a calculated one from the Materials Project"}, "ground_state": {"method": "r²SCAN+U", "program": "dft", "energy_above_hull_meV_per_atom": 18}, "notes_on_the_results": {"notes": ["By their coarse meshes of k-points, the list's energies can be several meV off.", "The crystal lies 18 meV per atom above another structure of this formula, a measured one (COD 4030862) in space group P-1.", "Spins are parallel out to 5.36 Å, and opposed in all of the Mn–Mn pairs at 5.65 Å and in all at 5.67 Å. The spins form alternating (1 1 −2) layers, 2.0 Å apart.", "This is the lowest state found from 13 collinear starts. The list's distances and energies, per Mn, are from rougher runs with fewer k-points, on the structure relaxed from parallel spins. With the full k-points, and relaxed only where that promised a gain, this state lies 1.4 meV per Mn below parallel spins. Relaxing this order promised next to no gain, so its structure is the one to which the parallel start relaxed. The order that is lowest in the list has no final run to set against this one, so the pattern of the opposed spins is in doubt. The list leaves out further states, from −0.2 up."]}}